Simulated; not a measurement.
{"formula": "PmTeCl", "space_group": "P4/nmm", "property": "refractive index and optical absorption", "method": {"name": "r²SCAN+rVV10 by independent particles, moved to HSE06's gap, without excitons, local fields, phonons or spin–orbit coupling", "program": "our DFT code", "known_error": "We have no test with 4f electrons held in the core, and in our tests on 54 other crystals with direct gaps over 1.2 eV, it missed the refractive index measured below the gap by 3% on average."}, "notes": ["If p, d or f levels of Te form a band edge, spin–orbit coupling mixes them, which can brighten a weak or forbidden transition, though not one that parity forbids, and can shrink the spread between polarisations. The 4f electrons of Pm are held in the core, so every transition from or to them is missing, and the real crystal can absorb light below these onsets.", "The onsets share the error of HSE06's gap. In our tests on six semiconductors with 4f electrons in the core, HSE06's gap was narrower than the measured one, mostly an edge of absorption, by 0.35 eV on average and by up to 0.6.", "The remaining notes are on the crystal's structure and ground state.", "Pm is calculated as trivalent, with its 4f electrons held in the core, so their moment and levels are left out. Its PAW file is pslibrary's, regenerated with an added f projector that was set by agreement with VASP.", "With spin–orbit coupling a gap in r²SCAN+rVV10 is usually too narrow, so it needn't be nearer the real one than the gap without.", "The ground state's values with spin–orbit coupling are our DFT code's without it, plus the changes that VASP finds in r²SCAN, since our DFT code can't add it with our PAW files that hold 4f electrons in the core."], "caution": "Some of these results are doubtful; see the notes after them.", "values": {"refractive_index_at_long_wavelengths": 2.86, "electronic_permittivity": 8.15, "refractive_index_at_589_nm": 3.14, "refractive_index_at_589_nm_by_polarisation": {"across c": 3.24, "along c": 2.94}, "birefringence_at_long_wavelengths": 0.219, "birefringence_at_589_nm": 0.303, "abbe_number": null, "onset_of_direct_absorption_at_1_per_μm_eV": 1.35, "onset_above_band_gap_eV": 0.34, "onset_of_direct_absorption_at_10_per_μm_eV": 2.7, "direct_absorption_at_589_nm_per_μm": 2.8, "efficiency_of_an_ideal_solar_cell_0.5_μm_thick_by_direct_absorption_percent": 23.5}, "structure": {"origin_choice": 2, "cell": {"a": 4.426, "c": 8.141}, "sites": [["Pm", "2c", 0.25, 0.25, 0.2388], ["Te", "2c", 0.25, 0.25, 0.6354], ["Cl", "2a", 0.75, 0.25, 0]], "relaxed_in": "r²SCAN+rVV10", "starting_structure": "a calculated one, made by putting other elements into a structure from the Materials Project or the Crystallography Open Database and relaxing it with the learned potential PET-OMat"}, "ground_state": {"method": "r²SCAN+rVV10", "program": "our DFT code", "energy_above_hull_meV_per_atom": 0, "magnetic_order_without_4f_moments": "none"}, "notes_on_the_results": {"notes": ["Every transition is moved up by 0.28 eV, which makes the least direct gap 1.01 eV, as in HSE06. That is also its band gap.", "The transition across r²SCAN+rVV10's least direct gap, at Γ, is forbidden or nearly so: its Kane energy 2|p|²/m is under 0.01 eV. The first transition at that point whose mean Kane energy is 1 eV or more lies 1.46 eV higher.", "Direct absorption that is under 1 per μm, but can still matter in a thick piece, begins at the least direct gap of 1.01 eV.", "Some polarisation reaches 1 per μm at 1.31 eV, and at 1.77 eV all of them do, a spread of 0.46 eV. By axis, it is first reached at 1.31 eV across c and 1.77 eV along c.", "Up to 8 eV, the mean ε₂, smoothed by 0.1 eV, has a peak of 13 at 4.9 eV.", "Light of 589 nm lies above the direct gap, so the index there is the real part of a complex one, which we haven't tested and which can change fast with the wavelength. The mean index rises by 0.4438 from 656 to 486 nm, for an Abbe number of 4.8, which doesn't count, since the crystal absorbs at or near those wavelengths.", "Sunlight (AM1.5G) offers 47.8 mA/cm² above the band gap of 1.01 eV, of which a film 500 nm thick on a mirror, with no reflection at its front, absorbs 35.9. With only the radiative loss of a perfect absorber with that gap, a film's efficiency would be 23.5%.", "Spin–orbit coupling, which is left out, narrows the least direct gap by an estimated 0.31 eV, and may move the onsets by as much. The absorption at 589 nm could then be much stronger. A solar cell's efficiency could be far from this one.", "The remaining notes are on the crystal's structure and ground state.", "An estimate puts this formula's other structure higher. It rests on a stored DFT result in VASP's r²SCAN+rVV10, shifted by a fit to the scale of our DFT code's r²SCAN+rVV10. Only the shift depends on a structure that a learned potential relaxed.", "The ground state's band edges weren't searched for again with spin–orbit coupling, so its gap with that may be too wide.", "At its size, the gap in r²SCAN+rVV10 is typically 20 to 40% too narrow, by our tests, and can be under half the real one."]}, "run_times": {"this_property": ["Our DFT code, HSE06 single point with band energies (6 atoms, 108 k-points, bands at 1 k-point): 41 s on 16 vCPUs (Intel Xeon).", "Our DFT code, r²SCAN+rVV10 single point with independent-particle optics (6 atoms, 192 k-points, 48-point k-mesh for the optics, 74 bands, k·p interpolation between the k-points): 60 s on 4 vCPUs (Intel Xeon).", "Our DFT code, r²SCAN+rVV10 single point with independent-particle optics (6 atoms, 192 k-points, 1 k-point for the optics, 20 empty bands): 19 s on 4 vCPUs (Intel Xeon).", "Together these used 16 vCPU-minutes."]}}